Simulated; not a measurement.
{"formula": "Ni3PtZn4", "space_group": "Pmmm", "property": "plasma frequency and Fermi velocity", "method": {"name": "r²SCAN", "program": "The DFT code and BoltzTraP2 26.3.1", "known_error": "In our tests on 28 metals, its plasma frequencies missed the measured ones by 13% in the median and were mostly too high, most of all in the magnets Fe and FeSn, at 1.7 and 2.6 times the measured."}, "notes": ["BoltzTraP2 interpolated the bands from 13226 irreducible k-points. The sums over the Fermi surface are at 300 K, without spin–orbit coupling. The plasma frequency is Drude's, unscreened. All electrons are taken to have one mean free path λ, which isn't calculated. Correlations that make electrons heavier are left out."], "values": {"plasma_frequency_eV": 6.1, "rms_fermi_velocity_1e5_m_per_s": 8.03, "resistivity_times_mean_free_path_1e-16_ohm_m2": 11.2, "lowest_plasma_frequency_eV": 5.2, "highest_plasma_frequency_eV": 7.53, "resistivity_times_mean_free_path_along_best_axis_1e-16_ohm_m2": 7.33, "resistivity_times_mean_free_path_along_worst_axis_1e-16_ohm_m2": 15.1}, "structure": {"cell": {"a": 3.344, "b": 3.841, "c": 7.658}, "sites": [["Ni", "1a", 0, 0, 0], ["Ni", "2r", 0, 0.5, 0.242], ["Pt", "1c", 0, 0, 0.5], ["Zn", "1f", 0.5, 0.5, 0], ["Zn", "1h", 0.5, 0.5, 0.5], ["Zn", "2s", 0.5, 0, 0.2382]], "relaxed_in": "r²SCAN", "starting_structure": "a calculated one from the Alexandria database"}, "ground_state": {"method": "r²SCAN", "program": "dft", "energy_above_hull_meV_per_atom": 15, "magnetic_order": "none"}, "notes_on_the_results": {"notes": ["The plasma frequency is 7.53 eV along a, 5.26 along c and 5.20 along b, with a root mean square of 6.10. On their own k-mesh, these sums have 0.27 states per eV and atom at the Fermi level.", "The resistivity times λ is 7.33 × 10⁻¹⁶ Ω m² along a, 15.1 along c and 15.1 along b, with a harmonic mean of 11.2."]}, "run_times": {"this_property": ["r²SCAN single point with band energies (8 atoms, 448 k-points, bands at 140 k-points): 24 s on 4 vCPUs (AMD EPYC).", "r²SCAN single point with band energies, 23 runs (8 atoms, 448 k-points): from 10 s (bands at 350 k-points) to 21 s (bands at 1,470 k-points) on 16 vCPUs, summing to 6.0 min.", "BoltzTraP2, band interpolation and Boltzmann transport, 4 runs (8 atoms, 7 bands): from 13 s (350 irreducible k-points) to 47 s (2,282 irreducible k-points) on 4 vCPUs (AMD EPYC), summing to 95 s.", "BoltzTraP2, band interpolation and Boltzmann transport, 2 runs (8 atoms, 7 bands): 3.0 min (6,300 irreducible k-points) and 11 min (13,226 irreducible k-points) on 32 vCPUs (AMD EPYC).", "Together these used 9.2 vCPU-hours."]}}